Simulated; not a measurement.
{"formula": "In2Ga3", "space_group": "Fdd2", "property": "orbital make-up of the electronic states", "method": {"name": "r²SCAN, with Löwdin's projections of the states", "program": "our DFT code", "known_error": "In our tests on 61 crystals, our DFT code and VASP agreed within 0.05 eV on a centre and 1 point on a share nine times in ten, but another choice of orbitals often changes a share by 10 to 60% of itself, and typically moves a centre by 0.1 eV, or by 0.3 for an early metal's d and 0.7 for a metal's p."}, "notes": ["Our DFT code projects the states on free atoms' orbitals, made orthogonal by Löwdin's method, and our own script averages over energy, so counts and shares are approximate.", "A shell's centre is the mean energy of the middle 80% of its filled states, over all its element's atoms, and its marks are the means around their 10% and 90% points. Its count includes its share of the bonds, so a formally empty shell has one too.", "Energies are from the Fermi level, and states are counted down to −17 eV. A shell may have gaps between its marks, so its centre is a mean and needn't be a level. Weight in a distant band can pull a mark far out, and the centre too.", "Densities of states are of both spins, and are converged to about 5%, except beside narrow peaks and in dips. Those at the Fermi level are averaged over about 0.1 eV, so beside a steep edge they take in its tail.", "The rest of the states lies in shells that aren't named, such as most elements' outer s, or in no orbital, as between the atoms.", "These states are calculated without spin–orbit coupling, which would split In 5p."], "caution": "The crystal's structure or ground state is in some doubt; see the notes after the results.", "structure": {"cell": {"a": 8.703, "b": 15.733, "c": 6.363}, "sites": [["In", "16b", 0.0719, 0.2038, 0], ["Ga", "8a", 0, 0, 0.1224], ["Ga", "16b", 0.0154, 0.1148, 0.4342]], "relaxed_in": "r²SCAN", "starting_structure": "a calculated one from the Alexandria database"}, "values": {"filled_shells": {"In 5s": {"electrons_per_atom": 1.2, "centre_eV": -4.52, "lower_mark_eV": -8.6, "upper_mark_eV": -1.1}, "In 5p": {"electrons_per_atom": 1.5, "centre_eV": -3.88, "lower_mark_eV": -9.0, "upper_mark_eV": -0.6}, "Ga 4s": {"electrons_per_atom": 1.2, "centre_eV": -5.69, "lower_mark_eV": -9.8, "upper_mark_eV": -1.4}, "Ga 4p": {"electrons_per_atom": 2.0, "centre_eV": -3.81, "lower_mark_eV": -8.4, "upper_mark_eV": -0.6}}, "states_at_the_fermi_level_per_eV_per_atom": 0.38, "mean_states_per_eV_per_atom_in_ranges_from_the_fermi_level": {"−1.5 to 0 eV": 0.4, "−0.3 to 0 eV": 0.42, "0 to 0.3 eV": 0.39, "0 to 1.5 eV": 0.39}, "shares_at_the_fermi_level_percent": {"Ga 4p": 45, "In 5p": 27, "Ga 4s": 14, "In 5s": 12, "the rest": 2}, "states_at_the_fermi_level_per_eV_per_atom_of_its_element": {"In 5s": 0.11, "In 5p": 0.25, "Ga 4s": 0.089, "Ga 4p": 0.28}}, "ground_state": {"method": "r²SCAN", "program": "our DFT code", "energy_above_hull_meV_per_atom": 74, "magnetic_order": "none"}, "notes_on_the_results": {"notes": ["Within 1.5 eV of the Fermi level the density of states, per eV and atom and averaged over about 0.1 eV, is highest (0.45) at the upper end of that range. Within 1.5 eV of the Fermi level it is lowest (0.34) at −0.65 eV.", "The remaining notes are on the crystal's structure and ground state.", "The crystal's relaxation moved far from the starting structure."]}, "run_times": {"this_property": ["Our DFT code, r²SCAN single point with density of states (10 atoms, 7×7×7 k-mesh, 14×14×14 k-mesh for the density of states): 2.2 min on 16 vCPUs (Intel Xeon)."]}}